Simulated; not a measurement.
{"formula": "Ca8Al3", "space_group": "P-1", "property": "magnetic moments under pressure", "method": {"name": "r²SCAN, from cells of slightly less and more volume with the shape and atoms relaxed, at 0 K", "program": "dft", "known_error": "In our tests of r²SCAN on three strongly magnetic metals, the net moment's fall with pressure was within 12% of the measured one in two of them, but three times too small in YFe₂, and in 29 crystals whose d ln m/d ln V was 1 or more, another meta-GGA found no magnetic order in half, and typically differed by a factor of two in the rest."}, "caution": "The crystal's structure or ground state is in some doubt; see the notes after the results.", "values": {"log_moment_slope_with_log_volume": -0.1, "hydrostatic_bulk_modulus_GPa": 27.8}, "structure": {"cell": {"a": 9.463, "b": 9.54, "c": 9.608, "alpha": 99.04, "beta": 100.94, "gamma": 119.75}, "sites": [["Ca", "2i", 0.033, 0.702, 0.1494], ["Ca", "2i", 0.0439, 0.7102, 0.7969], ["Ca", "2i", 0.1677, 0.122, 0.3901], ["Ca", "2i", 0.2018, 0.4974, 0.6107], ["Ca", "2i", 0.2742, 0.152, 0.8004], ["Ca", "2i", 0.3793, 0.4006, 0.149], ["Ca", "2i", 0.4206, 0.7687, 0.3937], ["Ca", "2i", 0.4622, 0.0612, 0.1707], ["Al", "1a", 0, 0, 0], ["Al", "1h", 0.5, 0.5, 0.5], ["Al", "2i", 0.1762, 0.8403, 0.5262], ["Al", "2i", 0.3267, 0.6623, 0.9998]], "relaxed_in": "r²SCAN", "starting_structure": "a calculated one from the Materials Project"}, "ground_state": {"method": "r²SCAN", "program": "dft", "energy_above_hull_meV_per_atom": 0, "magnetic_order": "ferromagnetic", "kind_of_order_is_decided_in_this_method": false}, "notes_on_the_results": {"notes": ["With 2% less and more volume (steps of 0.02 in ln V), and the shape and atoms relaxed, in the same magnetic order, the pressure changes by +0.58 and −0.54 GPa, which is a bulk modulus of 27.8 GPa. Each 1% of volume changes a by 0.32%, b by 0.34% and c by 0.34%, and the angles too.", "The integral of the spin density's size, which is 0.08 μB per atom, changes by +0.44% when squeezed and by +0.05% when stretched, so d ln m/d ln V is −0.10. The net moment changes by +0.016 and −0.013 μB per formula unit.", "The remaining notes are on the crystal's structure and ground state.", "The magnetic order is undecided, since no order with opposed spins was tried. DFT often gives a metal weak moments that the real one lacks, so this one's may not be real."]}, "run_times": {"this_property": ["r²SCAN relaxation in a fixed cell, 9 runs (22 atoms, 150 k-points, spin-polarised): from 3.6 min (1 step) to 12 min (4 steps) on 16 vCPUs (AMD EPYC), summing to 61 min."]}}